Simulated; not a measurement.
{"formula": "MnAsO4", "space_group": "Pnc2", "property": "band gap", "method": {"name": "HSE06, without phonons or spin–orbit coupling", "program": "dft", "known_error": "In our tests on 44 magnetic insulators of 3d metals, HSE06 missed the measured gap, mostly an edge of absorption, by 0.7 eV on average, and was usually too wide."}, "notes": ["Whether the gap is direct is judged in the zone of the magnetic cell, which is twice as large as the crystal's primitive cell and folds its bands.", "HSE06 can hold up moments and open a false gap in a compound that is really a metal, as many with one d electron or a mixed valence are.", "The remaining notes are on the crystal's structure and ground state.", "r²SCAN+U can choose the wrong magnetic order, or give one to a crystal that really has none."], "values": {"band_gap_eV": 2.01, "gap_type": "indirect", "least_direct_gap_eV": 2.07, "sizes_of_the_largest_moments_within_atomic_spheres_μB": {"Mn": 3.35}}, "structure": {"cell": {"a": 5.074, "b": 4.348, "c": 5.212}, "sites": [["Mn", "2a", 0, 0, 0], ["As", "2b", 0.5, 0, 0.3035], ["O", "4c", 0.1868, 0.2069, 0.2703], ["O", "4c", 0.3553, 0.7474, 0.5428]], "relaxed_in": "r²SCAN+U (U = 1.7 eV on Mn)", "starting_structure": "a calculated one from the Alexandria database"}, "ground_state": {"method": "r²SCAN+U", "program": "dft", "energy_above_hull_meV_per_atom": 93, "band_gap_eV": 0.52, "magnetic_order": "antiferromagnetic"}, "notes_on_the_results": {"notes": ["The remaining notes are on the crystal's structure and ground state.", "The crystal lies 93 meV per atom above another structure of this formula, a measured one (COD 4344916) in space group P2_1/c."]}, "run_times": {"this_property": ["HSE06 single point with band energies (24 atoms, 32 k-points, bands at 1 k-point, spin-polarised): 70 s on 16 vCPUs (Intel Xeon)."]}}